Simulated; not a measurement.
{"formula": "BiCo3O8", "space_group": "C2/m", "property": "effective masses", "method": {"name": "r²SCAN+U without spin–orbit coupling or phonons, as the bare bands' conductivity masses, averaged over each edge's carriers at 300 K", "program": "The DFT code and BoltzTraP2 26.3.1", "known_error": "We have no test on magnets, whose masses depend strongly on the functional and the U."}, "notes": ["A carrier's mass is the harmonic mean over directions.", "The distance to the next band is the least at one k-point, among the states within 0.1 eV of the edge.", "The moments are held in their order, which a real crystal may have lost at 300 K. Another order, even of nearly the same energy, can halve or double a heavy mass.", "These masses can depend strongly on the U, and with the same U two codes differed by a quarter in one of our tests. Real carriers in such a crystal may hop as small polarons, which are left out.", "The remaining notes are on the crystal's structure and ground state.", "In our tests on oxides, the gap in r²SCAN with a U missed measured ones by 0.5 eV on average, and was about as often too wide as too narrow.", "r²SCAN+U can choose the wrong magnetic order, or give one to a crystal that really has none.", "With a U, an order of the d orbitals can distort a crystal far more than it really does."], "caution": "Some of these results are doubtful; see the notes after them.", "structure": {"cell": {"a": 9.623, "b": 5.602, "c": 6.133, "beta": 122.1}, "sites": [["Bi", "2a", 0, 0, 0], ["Co", "2c", 0, 0, 0.5], ["Co", "4f", 0.25, 0.25, 0.5], ["O", "4i", 0.2338, 0, 0.684], ["O", "4i", 0.2571, 0, 0.2944], ["O", "8j", 0.0216, 0.2352, 0.2955]], "relaxed_in": "r²SCAN+U (U = 2.3 eV on Co)", "starting_structure": "a calculated one from the Materials Project"}, "values": {"electron_mass_mₑ": 1.4, "electron_masses_by_direction_mₑ": {"at 7° from the normal to the bc plane": 1.2, "at 7° from c": 1.6, "along b": 1.7}, "electron_density_of_states_mass_mₑ": 1.2, "effective_density_of_conduction_states_at_300_K_per_cm3": 3.4e+19, "distance_to_the_next_conduction_band_of_its_spin_eV": 0.09, "hole_mass_mₑ": 2.7, "hole_masses_by_direction_mₑ": {"normal to the bc plane": 2.1, "along c": 2.7, "along b": 4.0}, "hole_density_of_states_mass_mₑ": 3.9, "effective_density_of_valence_states_at_300_K_per_cm3": 1.9e+20, "distance_to_the_next_valence_band_of_its_spin_eV": 0.0}, "ground_state": {"method": "r²SCAN+U", "program": "dft", "energy_above_hull_meV_per_atom": 196, "magnetic_order": "antiferromagnetic"}, "notes_on_the_results": {"notes": ["HSE06 puts a band edge in another valley, so the masses may differ from these.", "The gap of these bands, 1.37 eV, is well under HSE06's, 2.38, but HSE06 can overstate the gaps of such compounds, so either may be the nearer.", "The magnetic cell is twice as large as the crystal's primitive cell. That folds the bands, so the next band can be the same one, brought from another wavevector.", "The remaining notes are on the crystal's structure and ground state.", "The crystal's relaxation began in space group R-3m with 12 atoms in the primitive cell, and didn't keep that symmetry.", "Another structure of this formula, one from the Materials Project in space group P4_32_12, lies 14 meV per atom below the crystal."]}, "run_times": {"this_property": ["r²SCAN+U single point with band energies, 5 runs (24 atoms, 144 k-points, spin-polarised): from 33 s (bands at 58 k-points) to 1.8 min (bands at 320 k-points) on 16 vCPUs (AMD EPYC), summing to 5.8 min.", "BoltzTraP2, band interpolation and Boltzmann transport (24 atoms, 20 bands, 568 irreducible k-points): 10 s on 4 vCPUs (AMD EPYC).", "Together these used 93 vCPU-minutes."]}}